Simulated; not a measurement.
{"property": "adsorption energy beyond DFT", "adsorbate": "EtSH", "adsorbate_name": "ethanethiol", "adsorbate_formula": "C2H6S", "surface": "bare Mo(110)", "series": ["Adsorption of H2S and the thiols, RSH, on bare Mo(110), changing the group R", "Adsorption of ethyl compounds, EtX, on bare Mo(110), changing the head group X", "Adsorption of EtSH on the close-packed faces of bare metals, changing the metal", "Adsorption of EtSH on the metals, nitrides and oxides that meet in selective deposition, changing the surface"], "definition": "The energy of the slab with one adsorbate, less those of the relaxed clean slab and the free adsorbate, so that a negative one means binding. It has no zero-point, thermal or spin–orbit term.", "slab": "The slab was cut from the bulk crystal, with 4 atomic layers. The lowest 2 are held at the bulk's places. Its cell has 64 Mo, and one adsorbate on one side, which is 0.89 per nm².", "structures": "A value beyond DFT is from single points on r²SCAN+rVV10's lattice and structures, and not at its own minimum. The structure with the adsorbate is the lowest found in which it stays whole, from poses that learned potentials proposed. Its S is bonded to 2 Mo of the surface.", "methods": {"RPA": "Exact exchange and the RPA's correlation on PBEsol's orbitals, with PAW, cutoffs of 570 eV for the orbitals and 200 eV for the response, and the DFT code's own corrections for that cutoff and for the mesh. It takes the whole slab, without spin, in a cell 24 Å high, with a shifted 2×2 mesh, and the free adsorbate in a box. The slab has Fermi–Dirac smearing of 0.1 eV.", "the functionals": "Plane-wave PAW DFT, with a dipole correction and Gaussian smearing of 0.2 eV, extrapolated to none. r²SCAN+rVV10 relaxed the slabs at a cutoff of 570 eV with a Γ-centred 3×3 mesh. rev-vdW-DF2 and vdW-DF2 each relaxed the lowest structure and its references again, with no search of its own (so a looser form may be lower in it) and with the slab scaled to its own lattice, at 510 eV (570 for vdW-DF2). The free adsorbate is in a box, at Γ with 0.01 eV of smearing, relaxed from a conformer that the learned potential OrbMol chose. The DFT code's cutoffs are the middle of a smooth edge, and its single points have its search for lower electronic states. The slab's runs have no spin."}, "known_errors": {"beyond DFT": "This sort of face and adsorbate is unchecked against measurements. Against 16 measured energies of NH₃ and small organic molecules on Cu, Ag, Au and Pt, RPA erred by 0.12 eV (18%) on average, and missed our marks for changes between like cases; r²SCAN+rVV10 erred by 0.22 eV (31%) in the same cases. In tests of convergence alone, a finer mesh or a higher response cutoff moved the RPA by 0.01 eV (1%) on average.", "the functionals": "Against 16 measured energies of NH₃ and small organic molecules on Cu, Ag, Au and Pt, r²SCAN+rVV10 failed our check. It missed them by 0.22 eV on average (31% of their mean), always binding too strongly, and changes between like cases by 0.22 eV (42%). The other methods' errors in the energies were 11% in rev-vdW-DF2, 34% in vdW-DF2 and 55% in RPBE (4 cases). Against the RPA on its own structures, on Cu, Ru, Mo and TiN, r²SCAN+rVV10 bound molecules more strongly by 0.42 eV on average (44%, in 38 cases), and atoms and radicals by 0.45 eV (12%, in 17). rev-vdW-DF2 did so by 21% and 13%. In 70 random cases, two searches that were at least as thorough as this one differed by over 0.05 eV in five (by up to 1.2 eV, or about 50%), and in a sixth only one of them found a minimum with the molecule whole. So a lower structure is missed in a few per cent or more. In 25 cases, 1.3 to 2 times the area moved the energy by 0.02 eV on average (1%), and 0.19 at most. On ten metallic faces two more held layers moved CO's and O's energies by 0.06 eV on average (2%), and by 0.13 at most."}, "notes": ["In r²SCAN+rVV10 the search also met a lower product of a reaction, so the whole adsorbate is at best metastable."], "adsorption_energy_eV": {"RPA": -1.52, "r²SCAN+rVV10": -1.92, "rev-vdW-DF2": -1.74, "vdW-DF2": -1.07}, "agreement": "All the methods agree on the sign.", "structure": {"about": "In Å, from the slab's nearest atom, with z along the outward normal.", "cell_ang": [[10.891, 0.0, 0.0], [-3.63, 10.268, 0.0], [0.0, 0.0, 28.0]], "adsorbate": ["C -1.31 -0.47 3.94", "C -0.80 -1.71 3.26", "S 0.47 -1.32 1.98", "H -2.07 -0.74 4.69", "H -0.51 0.08 4.45", "H -1.77 0.20 3.21", "H -0.32 -2.42 3.95", "H -1.58 -2.24 2.71", "H 1.44 -0.97 2.87"], "nearest_atoms_of_the_slab": ["Mo 0.00 0.00 0.00", "Mo 1.01 -2.62 0.01", "Mo -1.79 -2.60 -0.10", "Mo 2.80 -0.02 -0.10", "Mo -2.70 -0.02 -0.07", "Mo -4.49 -2.59 -0.06", "Mo 3.71 -2.60 -0.06", "Mo -0.85 -5.17 -0.07", "Mo -0.85 2.54 -0.06", "Mo -0.84 -1.31 -2.19"]}, "run_times": ["the RPA on PBEsol's orbitals, in the DFT code (73 atoms): 215 s on one H200.", "the RPA on PBEsol's orbitals, in the DFT code (64 atoms): 235 s on one H100.", "the RPA on PBEsol's orbitals, for the free adsorbate, in the DFT code (9 atoms): 20 s on one H200."]}